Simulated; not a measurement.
{"title": "The residual resistivity of Cu (fcc) with S on sites of Cu, 2.9 for each 100 of all its sites", "composition, at.%": {"Cu": 97.1, "S": 2.9}, "the perfect crystal": "Cu (fcc), Fm-3m (225)", "series": ["The residual resistivity of Cu (fcc) with S on sites of Cu", "The residual resistivity of Cu (fcc) with defects, about 3 for each 100 of all the crystal's sites", "The residual resistivity of metals with S on sites of the host, about 3 for each 100 of all the crystal's sites"], "method": "The Kubo–Greenwood formula, summed by our own script on the levels and velocities of plane-wave PAW DFT in VASP 6.6.1, in r²SCAN, PBEsol and LDA, all on structures that PBEsol relaxed at 400 eV on 2×2×2 k-points. Each method has one self-consistent run on each cell, on 8 other inequivalent k-points, at 400 eV, with a Gaussian smearing of 0.1 eV and the PBE PAW datasets S and Cu. The runs have no spin, and no moments were tried. A periodic cell conducts perfectly by itself, so each one's conductivity, as a mean over directions, was summed with an added scattering rate η of 0.1 to 0.5 eV (a Lorentzian's half width), and fitted to 1/(ρ + aη) + cη. The result is the cells' mean ρ, and the extrapolation is our own. The atoms are at rest, so it leaves out phonons, as well as grain boundaries, surfaces, spin–orbit coupling and localisation beyond the cell.", "structures found by": "Three supercells of different shapes each had 208 Cu sites. In each, 6 random Cu atoms were replaced by S. Each cell was shaken and relaxed on the learned potential PET-MAD, and PBEsol then relaxed its atoms and its cell. The disorder is frozen in, and wasn't annealed. We didn't calculate whether the crystal would hold so much, or would hold it in this form, so a real film may instead have other defects, clusters or a second phase.", "our tests": "We compared about 680 of our results with about 3 defects for each 100 sites, in PBEsol, with the dilute limit by another method and program, which they needn't match exactly. In hosts with ample carriers, about 530 defects with no spin gave a median of 0.99 times that limit, with four fifths between 0.78 and 1.22 times, and all between 0.3 and 2.5. Another 70 weak scatterers, whose limit is under 5 µΩ·cm, gave 0.8 to 2.3 times, and 34 that were run with spin 0.2 to 1.9. In semimetals and other hosts with few carriers, 46 gave 0.1 to 3.3 times. That leaves out the cases that we call unresolved and ten whose guests lay in another place, and no larger amount was compared. The functionals share these errors, so their spread is no bound on them.", "lab check": "This method narrowly passed its lab check on crystals. r²SCAN (or PBEsol, for three with moments) was off by a factor of 1.32 on average, where our limit for passing is 1.35, against the measured residual resistivities of 21 crystals with 2 to 26% of vacancies or solutes. It gave 0.6 to 1.3 times the measured value, but 3.5 times for one nitride whose perfect crystal is unstable. It put in the right order all ten pairs that differ only in amount, and whose measured values differ by over 20%. None had interstitials or exchanged atoms, and none was of NiAl, TiN, Ru, Mo, Rh or Ir.", "results": {"r²SCAN": {"the residual resistivity, in µΩ·cm": 22.2, "the same from each cell alone, µΩ·cm": [26.7, 20.4, 19.6], "the same from η of 0.2 to 0.6 eV, µΩ·cm": 23.5, "the same for the perfect crystal, which should give zero, µΩ·cm": 0.0, "states at the Fermi level, per eV and atom": 0.28, "the perfect crystal's states there": 0.29}, "PBEsol": {"the residual resistivity, in µΩ·cm": 21.9, "the same from each cell alone, µΩ·cm": [25.7, 20.5, 19.5], "the same from η of 0.2 to 0.6 eV, µΩ·cm": 23.1, "the same for the perfect crystal, which should give zero, µΩ·cm": 0.0, "states at the Fermi level, per eV and atom": 0.3, "the perfect crystal's states there": 0.31}, "LDA": {"the residual resistivity, in µΩ·cm": 21.9, "the same from each cell alone, µΩ·cm": [25.6, 20.4, 19.7], "the same from η of 0.2 to 0.6 eV, µΩ·cm": 23.1, "the same for the perfect crystal, which should give zero, µΩ·cm": 0.0, "states at the Fermi level, per eV and atom": 0.29, "the perfect crystal's states there": 0.31}}, "the methods' range, as % of their mean": 1, "the resistivity over the number of defects for each 100 of all the sites, µΩ·cm": {"r²SCAN": 7.7, "PBEsol": 7.6, "LDA": 7.6}, "each element's rough share of the states at the Fermi level within the atoms' spheres, in r²SCAN, %": {"Cu": 98, "S": 2}, "the relaxed cells, in PBEsol": {"density, g/cm³": 9.13, "the perfect crystal's density, g/cm³": 9.37, "swelling over the perfect crystal with as many sites, % by volume (unsure by 0.5 points or more)": 1.1, "the largest principal strain of any cell against the perfect crystal, at equal volumes, % (unsure by up to 2 points)": 0.7, "rms move of the atoms from their sites, Å": 0.04, "shortest and typical distance from an atom of the first element to the nearest of the second, Å": {"S–S": [3.02, 3.91], "S–Cu": [2.29, 2.42], "Cu–Cu": [2.46, 2.5]}}, "the first cell": {"vectors, Å": [[3.58, -8.942, 8.897], [3.574, -7.148, -10.669], [12.545, 5.374, 0.003]], "atoms, Å": [["S", 14.34, -0.06, -3.51], ["S", 10.78, -7.09, 7.11], ["S", 3.46, -2.06, -1.87], ["S", 10.8, 1.84, 1.76], ["S", 3.65, 0.39, -0.05], ["S", 3.59, -1.99, 1.88], ["Cu", 16.11, -3.54, -8.89], ["Cu", 16.13, -5.36, -7.09], ["Cu", 16.11, -7.14, -5.33], ["Cu", 14.33, -10.67, -3.56], ["Cu", 16.12, -8.91, -3.55], ["Cu", 17.91, -7.13, -3.55], ["Cu", 14.34, -12.45, -1.74], ["Cu", 16.12, -10.69, -1.77], ["Cu", 17.91, -8.91, -1.77], ["Cu", 10.74, -5.34, -8.86], ["Cu", 12.51, -3.53, -8.87], ["Cu", 14.32, -1.74, -8.88], ["Cu", 8.97, -8.92, -7.11], ["Cu", 10.74, -7.15, -7.11], ["Cu", 12.52, -5.36, -7.09], ["Cu", 14.32, -3.55, -7.09], ["Cu", 8.95, -10.71, -5.33], ["Cu", 10.74, -8.94, -5.33], ["Cu", 12.53, -7.14, -5.33], ["Cu", 14.33, -5.36, -5.31], ["Cu", 16.11, -3.57, -5.33], ["Cu", 8.94, -12.48, -3.56], ["Cu", 10.74, -10.71, -3.56], ["Cu", 12.53, -8.92, -3.56], ["Cu", 14.32, -7.14, -3.54], ["Cu", 16.12, -5.36, -3.54], ["Cu", 8.91, -14.25, -1.77], ["Cu", 10.75, -12.45, -1.77], ["Cu", 12.54, -10.7, -1.77], ["Cu", 14.33, -8.92, -1.77], ["Cu", 16.12, -7.14, -1.77], ["Cu", 14.33, -10.69, 0.03], ["Cu", 16.12, -8.91, 0.01], ["Cu", 17.91, -7.13, 0.01], ["Cu", 5.35, -7.14, -8.89], ["Cu", 7.17, -5.31, -8.87], ["Cu", 8.97, -3.53, -8.87], ["Cu", 5.34, -8.93, -7.09], ["Cu", 7.16, -7.14, -7.1], ["Cu", 8.95, -5.36, -7.11], ["Cu", 10.74, -3.56, -7.1], ["Cu", 12.54, -1.76, -7.1], ["Cu", 14.33, 0.03, -7.12], ["Cu", 5.36, -10.73, -5.32], ["Cu", 7.16, -8.93, -5.3], ["Cu", 8.95, -7.15, -5.33], ["Cu", 10.74, -5.36, -5.33], ["Cu", 12.54, -3.57, -5.33], ["Cu", 14.33, -1.79, -5.35], ["Cu", 7.15, -10.72, -3.55], ["Cu", 8.95, -8.94, -3.55], ["Cu", 10.74, -7.15, -3.55], ["Cu", 12.53, -5.36, -3.55], ["Cu", 14.33, -3.59, -3.55], ["Cu", 7.16, -12.5, -1.77], ["Cu", 8.95, -10.71, -1.77], ["Cu", 10.74, -8.93, -1.77], ["Cu", 12.53, -7.14, -1.77], ["Cu", 14.32, -5.36, -1.77], ["Cu", 16.12, -3.57, -1.77], ["Cu", 7.16, -14.28, 0.0], ["Cu", 8.95, -12.48, 0.01], ["Cu", 10.75, -10.71, 0.01], ["Cu", 12.53, -8.93, 0.01], ["Cu", 14.32, -7.14, 0.01], ["Cu", 16.12, -5.35, 0.01], ["Cu", 12.54, -10.71, 1.8], ["Cu", 14.32, -8.92, 1.79], ["Cu", 16.12, -7.14, 1.79], ["Cu", 3.58, -7.14, -7.11], ["Cu", 5.38, -5.36, -7.12], ["Cu", 7.17, -3.56, -7.11], ["Cu", 5.37, -7.15, -5.33], ["Cu", 7.16, -5.36, -5.34], ["Cu", 8.95, -3.57, -5.34], ["Cu", 10.74, -1.78, -5.33], ["Cu", 12.52, 0.02, -5.34], ["Cu", 5.36, -8.94, -3.55], ["Cu", 7.17, -7.15, -3.55], ["Cu", 8.95, -5.36, -3.56], ["Cu", 10.73, -3.58, -3.56], ["Cu", 12.51, -1.81, -3.56], ["Cu", 5.37, -10.72, -1.77], ["Cu", 7.16, -8.94, -1.77], ["Cu", 8.95, -7.15, -1.78], ["Cu", 10.74, -5.37, -1.77], ["Cu", 12.53, -3.58, -1.78], ["Cu", 14.32, -1.82, -1.75], ["Cu", 7.16, -10.71, 0.01], ["Cu", 8.96, -8.93, 0.0], ["Cu", 10.74, -7.14, 0.01], ["Cu", 12.53, -5.36, 0.01], ["Cu", 14.32, -3.57, 0.01], ["Cu", 7.16, -12.51, 1.78], ["Cu", 8.96, -10.71, 1.79], ["Cu", 10.74, -8.93, 1.78], ["Cu", 12.54, -7.14, 1.78], ["Cu", 14.33, -5.35, 1.78], ["Cu", 16.12, -3.57, 1.79], ["Cu", 12.52, -8.93, 3.56], ["Cu", 14.33, -7.14, 3.56], ["Cu", 16.12, -5.35, 3.56], ["Cu", 3.6, -5.36, -5.35], ["Cu", 5.38, -3.57, -5.34], ["Cu", 7.16, -1.78, -5.34], ["Cu", 3.6, -7.18, -3.56], ["Cu", 5.39, -5.38, -3.56], ["Cu", 7.17, -3.58, -3.56], ["Cu", 8.95, -1.79, -3.56], ["Cu", 10.73, 0.01, -3.57], ["Cu", 12.52, 1.82, -3.57], ["Cu", 5.38, -7.17, -1.78], ["Cu", 7.17, -5.37, -1.77], ["Cu", 8.95, -3.59, -1.78], ["Cu", 10.74, -1.8, -1.78], ["Cu", 12.5, -0.02, -1.76], ["Cu", 5.37, -8.94, 0.01], ["Cu", 7.17, -7.16, 0.01], ["Cu", 8.95, -5.37, 0.01], ["Cu", 10.74, -3.59, 0.0], ["Cu", 12.52, -1.8, 0.01], ["Cu", 14.32, -0.02, 0.04], ["Cu", 5.36, -10.72, 1.78], ["Cu", 7.17, -8.93, 1.78], ["Cu", 8.96, -7.15, 1.78], ["Cu", 10.75, -5.36, 1.78], ["Cu", 12.54, -3.58, 1.79], ["Cu", 14.32, -1.8, 1.79], ["Cu", 7.16, -10.72, 3.54], ["Cu", 8.96, -8.93, 3.56], ["Cu", 10.75, -7.14, 3.54], ["Cu", 12.54, -5.35, 3.56], ["Cu", 14.34, -3.57, 3.57], ["Cu", 12.54, -7.14, 5.32], ["Cu", 14.32, -5.35, 5.34], ["Cu", 16.13, -3.56, 5.35], ["Cu", 5.37, -12.49, 3.54], ["Cu", 3.6, -3.6, -3.59], ["Cu", 5.39, -1.77, -3.56], ["Cu", 7.16, -0.01, -3.56], ["Cu", 3.59, -5.43, -1.76], ["Cu", 5.4, -3.61, -1.78], ["Cu", 7.18, -1.81, -1.77], ["Cu", 8.98, -0.01, -1.78], ["Cu", 10.76, 1.79, -1.8], ["Cu", 12.51, 3.6, -1.77], ["Cu", 3.57, -7.18, 0.01], ["Cu", 5.38, -5.39, 0.01], ["Cu", 7.17, -3.59, 0.01], ["Cu", 8.97, -1.8, 0.0], ["Cu", 10.73, -0.02, -0.01], ["Cu", 12.54, 1.78, 0.0], ["Cu", 5.38, -7.16, 1.79], ["Cu", 7.17, -5.38, 1.79], ["Cu", 8.95, -3.58, 1.78], ["Cu", 10.74, -1.81, 1.79], ["Cu", 12.54, -0.03, 1.79], ["Cu", 5.38, -8.93, 3.56], ["Cu", 7.17, -7.14, 3.56], ["Cu", 8.96, -5.36, 3.56], ["Cu", 10.75, -3.58, 3.56], ["Cu", 12.54, -1.79, 3.57], ["Cu", 14.32, -0.01, 3.57], ["Cu", 5.35, -10.69, 5.32], ["Cu", 7.17, -8.91, 5.32], ["Cu", 8.95, -7.14, 5.32], ["Cu", 10.75, -5.34, 5.33], ["Cu", 12.54, -3.56, 5.34], ["Cu", 14.33, -1.78, 5.35], ["Cu", 12.56, -5.33, 7.12], ["Cu", 14.33, -3.55, 7.12], ["Cu", 1.72, -3.62, -1.76], ["Cu", 5.38, 0.0, -1.77], ["Cu", 3.58, -3.64, 0.0], ["Cu", 5.41, -1.81, 0.0], ["Cu", 7.19, -0.02, 0.01], ["Cu", 8.96, 1.8, 0.01], ["Cu", 10.73, 3.61, -0.01], ["Cu", 3.58, -5.41, 1.79], ["Cu", 5.4, -3.61, 1.77], ["Cu", 7.19, -1.79, 1.78], ["Cu", 8.95, -0.01, 1.79], ["Cu", 3.58, -7.15, 3.57], ["Cu", 5.37, -5.37, 3.57], ["Cu", 7.16, -3.57, 3.56], ["Cu", 8.96, -1.78, 3.56], ["Cu", 10.74, -0.01, 3.57], ["Cu", 5.37, -7.15, 5.34], ["Cu", 7.17, -5.35, 5.33], ["Cu", 8.96, -3.56, 5.33], ["Cu", 10.75, -1.77, 5.33], ["Cu", 5.36, -8.92, 7.13], ["Cu", 7.15, -7.08, 7.08], ["Cu", 8.96, -5.3, 7.11], ["Cu", 1.75, -1.81, 0.01], ["Cu", 5.44, 1.89, 0.01], ["Cu", 1.78, -3.61, 1.79], ["Cu", 5.4, 0.02, 1.77], ["Cu", 3.58, -3.61, 3.59], ["Cu", 3.58, -5.36, 5.33], ["Cu", 3.58, -7.14, 7.11], ["Cu", 19.68, -10.71, -1.77]]}, "run_times": ["relaxations with the learned potential PET-MAD, and not DFT, 4 runs (208 atoms): 22 to 42 s each on 4 vCPUs (AMD EPYC, Intel Xeon).", "PBEsol relaxation, in VASP, 6 runs (208 atoms): 903 to 8,884 s each on 32 vCPUs (AMD EPYC, Intel Xeon).", "r²SCAN single point with optical matrix elements, in VASP, 6 runs (208 atoms): 2,275 to 6,089 s each on 32 vCPUs (AMD EPYC, Intel Xeon).", "PBEsol single point with optical matrix elements, in VASP, 6 runs (208 atoms): 2,024 to 3,995 s each on 32 vCPUs (AMD EPYC, Intel Xeon).", "LDA single point with optical matrix elements, in VASP, 6 runs (208 atoms): 2,284 to 2,893 s each on 32 vCPUs (AMD EPYC, Intel Xeon)."]}